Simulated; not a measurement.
{"formula": "RuGe2", "space_group": "C2/m", "property": "orbital make-up of the electronic states", "method": {"name": "r²SCAN, with Löwdin's projections of the states", "program": "our DFT code", "known_error": "In our tests on 61 crystals, our DFT code and VASP agreed within 0.05 eV on a centre and 1 point on a share nine times in ten, but another choice of orbitals often changes a share by 10 to 60% of itself, and typically moves a centre by 0.1 eV, or by 0.3 for an early metal's d and 0.7 for a metal's p."}, "notes": ["Our DFT code projects the states on free atoms' orbitals, made orthogonal by Löwdin's method, and our own script averages over energy, so counts and shares are approximate.", "A shell's centre is the mean energy of the middle 80% of its filled states, over all its element's atoms, and its marks are the means around their 10% and 90% points. Its count includes its share of the bonds, so a formally empty shell has one too.", "Energies are from the valence-band top, and states are counted down to −12 eV, or −17 for Ge 4s and Ge 4p. A shell may have gaps between its marks, so its centre is a mean and needn't be a level. Weight in a distant band can pull a mark far out, and the centre too.", "The shares of the highest filled and the lowest empty state are means over any states that are degenerate with them. Those within 0.3 eV can differ, since a flatter band nearby can outweigh that state.", "The rest of the states lies in shells that aren't named, such as most elements' outer s, or in no orbital, as between the atoms. Most metals' empty p shells aren't projected on, so their neighbours' counts and shares take in part of that weight.", "The remaining notes are on the crystal's structure and ground state.", "In an intermetallic compound, boride, carbide or silicide of a transition metal, the gap in r²SCAN can be too wide as well as too narrow."], "structure": {"cell": {"a": 8.765, "b": 3.176, "c": 7.358, "beta": 109.95}, "sites": [["Ru", "4i", 0.1424, 0, 0.2077], ["Ge", "4i", 0.1545, 0, 0.8591], ["Ge", "4i", 0.3778, 0, 0.5407]], "relaxed_in": "r²SCAN", "starting_structure": "a calculated one from the Alexandria database"}, "values": {"filled_shells": {"Ru 4d": {"electrons_per_atom": 7.4, "centre_eV": -2.7, "lower_mark_eV": -5.5, "upper_mark_eV": -1.2}, "Ge 4s": {"electrons_per_atom": 1.4, "centre_eV": -8.71, "lower_mark_eV": -11.9, "upper_mark_eV": -3.2}, "Ge 4p": {"electrons_per_atom": 2.5, "centre_eV": -4.01, "lower_mark_eV": -9.5, "upper_mark_eV": -1.1}}, "shares_within_0.3_eV_of_the_valence_band_top_percent": {"Ge 4p": 58, "Ru 4d": 34, "Ge 4s": 3, "the rest": 5}, "shares_within_0.3_eV_of_the_conduction_band_bottom_percent": {"Ru 4d": 71, "Ge 4p": 22, "Ge 4s": 5, "the rest": 2}, "shares_of_the_highest_filled_state_percent": {"Ge 4p": 60, "Ru 4d": 31, "Ge 4s": 4, "the rest": 5}, "shares_of_the_lowest_empty_state_percent": {"Ru 4d": 63, "Ge 4p": 29, "Ge 4s": 6, "the rest": 3}}, "ground_state": {"method": "r²SCAN", "program": "our DFT code", "energy_above_hull_meV_per_atom": 86, "magnetic_order": "none"}, "notes_on_the_results": {"notes": ["The remaining notes are on the crystal's structure and ground state.", "Another structure of this formula, one built by analogy with a form of OsGe₂, in space group C2/m too but with its atoms arranged differently, lies 40 meV per atom below the crystal."]}, "run_times": {"this_property": ["Our DFT code, r²SCAN single point with density of states (6 atoms, 10×10×10 k-mesh, 19×19×19 k-mesh for the density of states): 49 s on 16 vCPUs (AMD EPYC)."]}}